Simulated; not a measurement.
{"formula": "NbVB", "space_group": "I4/mmm", "property": "Bader charges", "method": {"name": "r²SCAN, with Bader's analysis of the density", "program": "our DFT code", "known_error": "In our tests on over 100 crystals, our DFT code's and VASP's mean charges of an element differed by 0.01 e in the median, and by about 0.3 e at most, in perchlorates, where our DFT code's match a calculation with all the electrons."}, "notes": ["A Bader charge is not an oxidation state: in a salt it's usually smaller, and in an alloy it also counts how the atoms share the space.", "Our own script averages the atoms' charges, and gives any maximum of the density on a bond between two like atoms of a non-metal or metalloid to those atoms.", "Electrons between the atoms, as in an electride, count as an atom's unless the density has a maximum there."], "structure": {"cell": {"a": 3.319, "c": 13.124}, "sites": [["Nb", "4e", 0, 0, 0.1794], ["V", "4c", 0, 0.5, 0], ["B", "4e", 0, 0, 0.3708]], "relaxed_in": "r²SCAN", "starting_structure": "a calculated one from the Alexandria database"}, "values": {"mean_charges_e": {"Nb": 1.08, "V": 0.57, "B": -1.65}, "mean_basin_volumes_Å3": {"Nb": 13.7, "V": 10.1, "B": 12.4}}, "ground_state": {"method": "r²SCAN", "program": "our DFT code", "energy_above_hull_meV_per_atom": 36, "magnetic_order": "none"}, "run_times": {"this_property": ["Our DFT code, r²SCAN single point with Bader charges (6 atoms, 1,125 k-points): 17 s on 4 vCPUs (AMD EPYC)."]}}